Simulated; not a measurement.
{"formula": "Sc4Bi3Te", "space_group": "Cmmm", "property": "electron–phonon coupling and superconductivity", "method": {"name": "Harmonic phonons and their coupling to the electrons by linear response in r²SCAN, without spin–orbit coupling, and then the isotropic Eliashberg equations, with an assumed μ* of 0.13, the conventional value (arXiv:cond-mat/9604124), which we take at the phonons' root mean square energy", "program": "dft", "known_error": "In our tests on 39 superconductors it gave 0.3 to 5.5 times the measured transition temperature, and typically 1.3 times, on 20 its λ was typically 1.5 times the value inferred from experiment, and a few metals that hardly superconduct, or don't, got transitions of up to 12 K."}, "notes": ["The mesh of phonons stands for a supercell 12 Å wide. The electrons' smearing of 0.4 eV, with which the phonons were calculated, can hide a weak charge-density wave. For the sums over the Fermi surface, the phonons and their coupling were interpolated onto a much denser mesh.", "Spin–orbit coupling is left out, which may matter with Bi.", "A transition temperature of zero means that none was found down to 0.1 K."], "caution": "Some of these results are doubtful; see the notes after them.", "structure": {"cell": {"a": 8.417, "b": 11.905, "c": 4.209}, "sites": [["Sc", "4g", 0.2523, 0, 0], ["Sc", "4j", 0, 0.2509, 0.5], ["Bi", "2c", 0.5, 0, 0.5], ["Bi", "4e", 0.25, 0.25, 0], ["Te", "2d", 0, 0, 0.5]], "relaxed_in": "r²SCAN+rVV10", "starting_structure": "a calculated one from the Alexandria database"}, "values": {"electron_phonon_coupling_lambda": 0.18, "lambda_by_the_element_that_moves": {"Sc": 0.12, "Bi": 0.05, "Te": 0.02}, "three_lowest_branches_share_of_lambda_percent": 10, "most_strongly_coupled_share_of_the_zone_that_gives_half_of_lambda_percent": 39, "superconducting_temperature_K": 0.0, "superconducting_temperature_at_other_mu_star_K": {"0.10": 0, "0.16": 0}, "superconducting_temperature_anisotropic_K": 0.0, "sommerfeld_coefficient_with_phonon_enhancement_mJ_per_K2_per_mol_of_formula_units": 7.3, "states_of_both_spins_at_fermi_level_per_eV_per_atom": 0.33, "plasma_energy_eV": 3.2, "root_mean_square_fermi_speed_1e6_m_per_s": 0.57, "coupling_weighted_logarithmic_mean_phonon_energy_meV": 16, "coupling_weighted_root_mean_square_phonon_energy_meV": 19, "lambda_times_mean_square_phonon_energy_meV2": 66, "phonon_energy_below_which_half_of_lambda_lies_meV": 20, "highest_phonon_energy_meV": 28}, "ground_state": {"method": "r²SCAN+rVV10", "program": "dft", "energy_above_hull_meV_per_atom": 13, "magnetic_order": "none"}, "notes_on_the_results": {"notes": ["The values aren't for the structure given, but for the one to which it relaxes again in r²SCAN without dispersion forces, where its volume is 1.4% larger.", "With an eighth of the points on the mesh for the Fermi surface, λ comes out 1% lower. The full mesh's density of states is within 3% of the converged one. The phonons' own mesh wasn't refined. The phonons were calculated directly at none of the wavevectors that would double the primitive cell, so an instability there could be missed."]}, "run_times": {"this_property": ["r²SCAN single point, 2 runs (8 atoms): 8 s (54 k-points) and 17 s (432 k-points) on 4 vCPUs (AMD EPYC).", "r²SCAN relaxation (8 atoms, 225 k-points, 5 steps): 10 s on 16 vCPUs (AMD EPYC).", "r²SCAN DFPT electron–phonon coupling with its ground state, Boltzmann resistivity and Eliashberg equations (8 atoms, 243 k-points, 9-point q-mesh, 4,608-point fine k- and q-mesh): 14 min on 60 vCPUs (Intel Xeon).", "Together these used 14 vCPU-hours."]}}